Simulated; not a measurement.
{"property": "binding of a point defect to a dislocation", "host": "GaN", "host_structure": "wurtzite", "dislocation": "threading mixed (a+c) dislocation", "burgers_vector": "1/3⟨11-23⟩, 6.08 Å long", "line": "[0001]", "glide_plane": "{1-100}", "form": "a bonding from a further search, split or spread over 8 Å", "defect": "Na in place of Ga", "series": ["Substitutes for Ga, and its vacancy, at the threading mixed (a+c) dislocation in GaN, by defect", "Na in place of Ga at the dislocations of GaN, by dislocation"], "definition": "The defect's energy in the perfect crystal less that at its best place found at the core, each over the same cell without it, so that a positive value means attraction. The defect is defined by the atoms added and removed, and may take any shape. The main value has the Fermi level at the middle of each method's own gap, and on each side the charge that HSE06 makes stable there, among those found. The cores' own bands keep their filling.", "cell": "A periodic cell of 672 atoms, 10.4 Å long along the line, has two straight dislocations of opposite sign. Each lies 17 Å from the nearest other, and the cell was strained to cancel its mean stress, except along the line. One dislocation takes the defect.", "method": "Plane-wave PAW DFT in our DFT code, at 0 K, with no vibrations or spin–orbit coupling. Every run has a cutoff of 330 eV (the middle of its fade, and below the program's default for many elements) and Gaussian smearing of 0.01 eV. r²SCAN relaxed the structures, at its own lattice. The values in HSE06 and a dielectric-dependent r²SCAN hybrid (18.4% exact exchange, which is 1/ε∞ in r²SCAN) are single points on those. Each supercell's energy follows our DFT code's search for lower electronic states, magnetic ones included. The reference is a perfect supercell of 672 atoms with the same length along the line. Forces are under 0.02 eV/Å, at the k-point (¼, ¼, ¼). Charged cells have Kumagai and Oba's correction, with r²SCAN's static permittivity (a mean of 9.9), and the two cells are aligned by the potential at the atoms farthest from the cores. A charge counts only where our own test finds its carriers bound to the defect, and not spread through the cell or along a core. A carrier that only a hybrid's own relaxation would trap is missed.", "search": "At the core the learned potential PET-MAD made 64 relaxations, from unlike sites and from random leaps. At each charge of the main search another learned potential relaxed 44 starts. DFT relaxed 13 structures: the lowest of those and some sites picked for their strain or bonding, and at other charges its own lowest and some with a bond opened. The perfect crystal was searched likewise, with 7 in DFT.", "known_errors": "This kind of calculation missed its small check against measurements. In Si, r²SCAN binds neutral O 44% and neutral B 90% more strongly than measured, and neutral Au 53% more weakly, though measurements average over sites. A weaker check of sites, mostly against images of nitride alloys, passed with 9 of 10: in eight cases in GaN, AlN and diamond (four from one experiment) r²SCAN puts the solute on the observed side of the core, as its size alone would, and in GaN it picks the dislocation that gathers more Al, but not the one that gathers more Mg. Binding energies in other hosts, and the charge levels, are unchecked. In 15 repeats, a cell with 1.8 times the atoms changed r²SCAN's binding by 0.025 eV (3%) on average, and by up to 0.08 eV (20%) for a charged dopant in GaAs. In 5, a longer line changed it by 0.016 eV (1%) on average. In 29 random cases, two searches from different seeds, one twice as wide and neither with exchanges of atoms, gave main values within 0.05 eV in 25. For a vacancy and an interstitial in SiC they differed by 0.6 and 0.7 eV (19 and 66%). In 6 cases the energy at some charge differed by over 0.1 eV, so the other charges and the levels are less sure. On 67 bindings in 14 semiconductors, r²SCAN in VASP differed by 0.024 eV (2%) on average, and at most by 0.18 eV (43%), for Cu in InP. That leaves out five in which VASP ended in another spin state, and those in which it gave no value. In 58 tests of r²SCAN, PBEsol and RPBE on small cells, these settings gave forces within 0.5% of those at 600 eV with the default cores.", "charge": {"at_the_core": 0, "in_the_perfect_crystal": -2}, "binding_energy_eV": {"r²SCAN": 2.75, "HSE06": 3.14, "dielectric-dependent r²SCAN hybrid": 2.93}, "by_charge": {"+2": {"r²SCAN at the core": "leaves holes in a band", "r²SCAN in the perfect crystal": "leaves holes in a band"}, "+1": {"r²SCAN at the core": "5 N + 1 Ga at 2.22–2.52 Å, 1.0 μB", "r²SCAN in the perfect crystal": "4 N at 2.22–2.25 Å, 3.0 μB", "binding_eV": {"r²SCAN": 4.49, "HSE06": 5.18}}, "0": {"r²SCAN at the core": "5 N + 2 Ga at 2.22–2.70 Å, 0.0 μB", "r²SCAN in the perfect crystal": "4 N at 2.20–2.22 Å, 2.0 μB", "binding_eV": {"r²SCAN": 3.8, "HSE06": 4.31}}, "−1": {"r²SCAN at the core": "4 N + 1 Ga at 2.32–2.86 Å, 1.0 μB", "r²SCAN in the perfect crystal": "4 N at 2.21 Å, 1.0 μB", "binding_eV": {"r²SCAN": 3.02, "HSE06": 3.36}}, "−2": {"r²SCAN at the core": "4 N + 2 Ga at 2.30–2.85 Å, 0.0 μB", "r²SCAN in the perfect crystal": "4 N at 2.20–2.21 Å, 0.0 μB", "binding_eV": {"r²SCAN": 2.41, "HSE06": 2.49}}}, "charge_levels": {"about": "Transitions between the charges that count, in eV above the perfect crystal's valence edge, so with no shallow, hydrogen-like ones. HSE06 has only the charges that r²SCAN makes stable in or near its gap, at the core or in the crystal. The core's are given only within the window in which the clean core stays neutral, as judged by the clean array's bands and by opening or forming a bond to trap two carriers, with like trials of one.", "r²SCAN": {"crystal's_gap": 2.37, "in_the_perfect_crystal": {"+1/0": 0.12, "0/−1": 0.51, "−1/−2": 0.82}, "at_the_core": {"+1/0": 0.81, "0/−1": 1.28, "−1/−2": 1.43}}, "HSE06": {"crystal's_gap": 3.21, "in_the_perfect_crystal": {"+1/0": 0.51, "0/−1": 0.97, "−1/−2": 1.07}, "at_the_core": {"+1/0": 1.38, "0/−1": 1.93, "−1/−2": 1.94}}}, "by_place": {"about": "r²SCAN's binding at each unlike place that it relaxed, with the charge 0 there and in the perfect crystal.", "columns": ["x from the core's middle (Å)", "y", "the clean site's volume (% over the crystal's)", "nearest atoms", "binding (eV)"], "rows": [[0.4, 3.7, 8.5, "5 N + 2 Ga at 2.22–2.70 Å, with 0 μB, for 2 in the crystal", 3.8], [0.2, -3.7, 16.0, "5 N at 2.31–2.87 Å, with 0 μB, for 2 in the crystal", 3.14], [1.9, -3.2, 10.3, "5 N + 2 Ga at 2.31–2.84 Å", 2.61], [2.0, 5.0, -7.8, "4 N + 2 Ga at 2.15–2.66 Å, with 0 μB, for 2 in the crystal", 1.17], [-9.2, 9.8, 0.1, "4 N at 2.21–2.23 Å", 0.08, "between the dislocations"]]}, "structures_in_r²SCAN": {"about": "Of the main states. Atoms are given in Å from the guest, with z along the line, and at the core y normal to {1-100}. The crystal's nearest neighbours are 1.95 Å apart. A Löwdin charge depends on its basis, and suits only a comparison of the two places.", "clean_core": {"period_ang": 5.18, "in_5.18_ang_of_line": {"rings_of_3_4_5_or_7_atoms": {"4": 2}, "atoms_without_their_four_usual_neighbours": {"Ga bonded to 3 N": 2, "N bonded to 3 Ga": 2}}, "shortest_and_longest_bonds_ang": {"Ga–N": [1.84, 2.31]}, "least_and_greatest_bond_angle_deg": [81, 143]}, "at_the_core": {"ang_from_the_core's_middle": 3.7, "side": "the extra half-plane's (compressed)", "clean_site's_Voronoi_volume_percent_over_the_crystal's": 8.5, "clean_site's_neighbours": {"N": 3}, "electron's_potential_energy_at_the_clean_site_over_the_far_atoms'_eV": -0.65, "nearest_atoms": "5 N + 2 Ga at 2.22–2.70 Å", "ang_off_its_site": 1.03, "host_atoms_that_moved_over_0.3_bonds": 2, "Lowdin_charge_e": 0.84, "moment_added_to_the_cell_muB": 0.0, "atoms": ["Na 0.00 0.00 0.00", "N -1.51 1.46 0.72", "N -0.65 0.91 1.92", "N 1.26 1.69 -0.74", "N 0.89 -1.92 1.13", "Ga 0.98 -2.14 -0.82", "N -1.00 -1.88 -1.35", "Ga -1.38 1.54 -1.74", "Ga -1.03 -1.83 1.85", "Ga 2.77 0.64 -0.38", "N -0.19 0.49 -2.87", "Ga 1.12 1.53 2.39", "N 2.50 -1.13 -1.33", "Ga -2.71 -1.13 -0.91", "N -2.71 -1.25 1.03", "N 2.70 0.67 1.56", "Ga 1.41 1.53 -2.59", "Ga 2.50 -1.20 1.90", "Ga -3.13 0.57 1.36"]}, "in_the_perfect_crystal": {"nearest_atoms": "4 N at 2.20–2.21 Å", "ang_off_its_site": 0.06, "host_atoms_that_moved_over_0.3_bonds": 0, "Lowdin_charge_e": 0.8, "moment_added_to_the_cell_muB": 0.0, "charge_correction_eV": 0.22, "atoms": ["Na 0.00 0.00 0.00", "N 1.81 -1.05 -0.68", "N 0.00 2.09 -0.68", "N -1.81 -1.05 -0.68", "N 0.00 0.00 2.21", "Ga 1.61 -0.93 -2.54", "Ga -1.61 -0.93 -2.54", "Ga 0.00 1.86 -2.54", "N 0.00 0.00 -3.18", "Ga 1.61 -2.75 0.04", "Ga -1.61 -2.75 0.04", "Ga 3.19 -0.02 0.04", "Ga -3.19 -0.02 0.04", "Ga 1.58 2.77 0.04", "Ga -1.58 2.77 0.04", "Ga 1.57 -0.91 2.65", "Ga -1.57 -0.91 2.65", "Ga 0.00 1.82 2.64"]}}, "run_times": ["r²SCAN relaxation of the host alone in the dipole's cell, with a search for lower electronic states, in our DFT code (672 atoms): 1,044 s on 32 vCPUs (AMD EPYC).", "a search of a defect's sites and shapes, with the learned potential PET-MAD, 2 runs (672 atoms): 238 to 259 s each on 16 vCPUs (AMD EPYC, Intel Xeon).", "r²SCAN relaxation of the defect in the dipole's cell, with a search for lower electronic states, in our DFT code, 13 runs (672 atoms): 39 to 388 s each on one H100.", "relaxations with a learned potential, and not DFT, 10 runs (672 atoms): 6 to 22 s each on one shared H100.", "r²SCAN relaxation of the host after the guest has left, in the dipole's cell, with a search for lower electronic states, in our DFT code, 5 runs (672 atoms): 46 to 70 s each on one H100.", "HSE06 single point of the defect in the dipole's cell, with a search for lower electronic states, in our DFT code, 4 runs (672 atoms): 87 to 96 s each on one H100.", "HSE06 single point of the host alone in the dipole's cell, with a search for lower electronic states, in our DFT code (672 atoms): 86 s on one H100.", "r²SCAN relaxation of carriers that the clean core traps, in the dipole's cell, with a search for lower electronic states, in our DFT code, 10 runs (672 atoms): 954 to 6,471 s each on 32 vCPUs (AMD EPYC, Intel Xeon).", "r²SCAN relaxation of the host after the guest has left, in the dipole's cell, with a search for lower electronic states, in our DFT code (672 atoms): 1,127 s on 32 vCPUs (AMD EPYC).", "HSE06 single point of carriers that the clean core traps, in the dipole's cell, with a search for lower electronic states, in our DFT code, which lacked memory, which ended unfinished: 1,293 s on 60 vCPUs (Intel Xeon).", "HSE06 single point of carriers that the clean core traps, in the dipole's cell, with a search for lower electronic states, in our DFT code (672 atoms): 4,823 s on 32 vCPUs (Intel Xeon).", "dielectric-dependent r²SCAN hybrid single point of the defect in the dipole's cell, with a search for lower electronic states, in our DFT code (672 atoms): 107 s on one H100.", "dielectric-dependent r²SCAN hybrid single point of the host alone in the dipole's cell, with a search for lower electronic states, in our DFT code (672 atoms): 103 s on one H200.", "r²SCAN relaxation of the host alone in the perfect supercell, with a search for lower electronic states, in our DFT code (672 atoms): 531 s on 32 vCPUs (AMD EPYC).", "r²SCAN relaxation of the defect in the perfect supercell, with a search for lower electronic states, in our DFT code, 7 runs (672 atoms): 42 to 324 s each on one H100.", "HSE06 single point of the defect in the perfect supercell, with a search for lower electronic states, in our DFT code, 4 runs (672 atoms): 85 to 229 s each on one H100.", "HSE06 single point of the host alone in the perfect supercell, with a search for lower electronic states, in our DFT code (672 atoms): 81 s on one H100.", "dielectric-dependent r²SCAN hybrid single point of the defect in the perfect supercell, with a search for lower electronic states, in our DFT code (672 atoms): 106 s on one H100.", "dielectric-dependent r²SCAN hybrid single point of the host alone in the perfect supercell, with a search for lower electronic states, in our DFT code (672 atoms): 99 s on one H200."]}